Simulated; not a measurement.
{"series": "A molecule breaks one of a surface atom's bonds (the etchant: HBr; the proton's relay: none; the surface: Si(110), with one H on each top Si atom; the site: 1; the atom's end groups: H; the atom's bonds to the solid: 3; the kind of bond: one to the solid)", "what_changes": "the bond", "about": "These values are gathered from the members' own records, and the series may have further members that aren't given here. A pair of members is compared in the methods that have both. The methods disagree on it if two put it in opposite orders, each by more than any stated margin, and it's otherwise too close to tell if one is within that margin. Signs are counted likewise. A percentage is null where the mean size is within the margin. Agreement between methods doesn't show that they're right.", "quantities": [{"quantity": "the barrier from the lowest earlier minimum on the surface to the saddle, in eV", "methods_and_checks": ["Plane-wave PAW DFT on slabs in VASP 6.6.1, with no zero-point terms. A learned potential proposed the structures, r²SCAN+rVV10 converged them, and any other method is a single point on those. Where 17 saddles from the same search were set against experiments, mostly for small molecules on silicon and metals, r²SCAN+rVV10's energy from the gas was off by 0.38 eV on average (70% of their mean size), and too low in 16. Against seven measured activation energies of eliminations from silanes, halodisilanes and germanes in the gas, r²SCAN+rVV10 with zero-point terms was off by 0.18 eV on average (8%), and missed our mark on the changes between like reactions (0.28 eV off, or about 100% of their mean size). On those molecules ωB97M-V (7%) and CCSD(T) (5%) met our marks. The highest step of one atom's removal didn't predict the measured activation energies of eight whole etches of Si and SiO₂, and missed our mark. Three of those, all by halogens or their atoms, had a stage for which no path to a stable product was found, and the other five were off by 0.8 eV on average (about 80%). These checks, and any counts of repeated searches, are from calculations in our DFT code, another code. The quickest 26 of 28 steps that were searched afresh in both codes had the same sort of outcome, though in one a search found only a part of the path. Their r²SCAN+rVV10 barriers and other energies differed by a mean 0.018 eV (under 2%), and by at most 0.05 eV but for two reaction energies (0.13 and 0.28 eV), whose searches probably found different products. The other 2 weren't compared. RPBE has no dispersion term, so can put a state that dispersion binds, as it does a large adsorbed molecule, far too high. The methods' agreement is therefore also counted without it. A value “on a cluster” is a hybrid's on the slab, corrected to the named method on a cluster that is cut from it, and so isn't independent of that hybrid's."], "members": [{"member": "to *Si (a back bond)", "r²SCAN+rVV10": 2.1, "CCSD(T) on a cluster": 2.38, "HSE06-D3(BJ)": 2.14, "rev-vdW-DF2": 1.96, "RPBE": 2.44, "ωB97M-V on a cluster": 2.36}, {"member": "to *SiH (a chain bond)", "r²SCAN+rVV10": 1.59, "CCSD(T) on a cluster": 1.86, "HSE06-D3(BJ)": 1.68, "rev-vdW-DF2": 1.47, "RPBE": 1.69, "ωB97M-V on a cluster": 1.76}], "agreement": {"margin": 0.03, "all methods but CCSD(T) on a cluster and RPBE and ωB97M-V on a cluster": {"on_each_member's_sign": {"agree": 2, "disagree": 0}, "on_each_pair's_order": {"agree": 1, "disagree": 0}}, "all methods": {"on_each_member's_sign": {"agree": 2, "disagree": 0}, "on_each_pair's_order": {"agree": 1, "disagree": 0}}, "HSE06-D3(BJ) against r²SCAN+rVV10": {"on_each_member's_sign": {"agree": 2, "disagree": 0}, "on_each_pair's_order": {"agree": 1, "disagree": 0}, "mean_difference": 0.065, "mean_absolute_difference_as_percent_of_the_mean_size": 3.5, "mean_absolute_difference_in_changes_between_members_as_percent_of_their_mean_size": 9.8}, "rev-vdW-DF2 against r²SCAN+rVV10": {"on_each_member's_sign": {"agree": 2, "disagree": 0}, "on_each_pair's_order": {"agree": 1, "disagree": 0}, "mean_difference": -0.13, "mean_absolute_difference_as_percent_of_the_mean_size": 7.0, "mean_absolute_difference_in_changes_between_members_as_percent_of_their_mean_size": 3.9}, "CCSD(T) on a cluster against r²SCAN+rVV10": {"on_each_member's_sign": {"agree": 2, "disagree": 0}, "on_each_pair's_order": {"agree": 1, "disagree": 0}, "mean_difference": 0.275, "mean_absolute_difference_as_percent_of_the_mean_size": 14.9, "mean_absolute_difference_in_changes_between_members_as_percent_of_their_mean_size": 2.0}, "RPBE against r²SCAN+rVV10": {"on_each_member's_sign": {"agree": 2, "disagree": 0}, "on_each_pair's_order": {"agree": 1, "disagree": 0}, "mean_difference": 0.22, "mean_absolute_difference_as_percent_of_the_mean_size": 11.9, "mean_absolute_difference_in_changes_between_members_as_percent_of_their_mean_size": 47.1}, "ωB97M-V on a cluster against r²SCAN+rVV10": {"on_each_member's_sign": {"agree": 2, "disagree": 0}, "on_each_pair's_order": {"agree": 1, "disagree": 0}, "mean_difference": 0.215, "mean_absolute_difference_as_percent_of_the_mean_size": 11.7, "mean_absolute_difference_in_changes_between_members_as_percent_of_their_mean_size": 17.6}}}, {"quantity": "the largest rise on the whole way from the reactants to the products, any desorption included, in eV", "methods_and_checks": ["Plane-wave PAW DFT on slabs in VASP 6.6.1, with no zero-point terms. A learned potential proposed the structures, r²SCAN+rVV10 converged them, and any other method is a single point on those. Where 17 saddles from the same search were set against experiments, mostly for small molecules on silicon and metals, r²SCAN+rVV10's energy from the gas was off by 0.38 eV on average (70% of their mean size), and too low in 16. Against seven measured activation energies of eliminations from silanes, halodisilanes and germanes in the gas, r²SCAN+rVV10 with zero-point terms was off by 0.18 eV on average (8%), and missed our mark on the changes between like reactions (0.28 eV off, or about 100% of their mean size). On those molecules ωB97M-V (7%) and CCSD(T) (5%) met our marks. The highest step of one atom's removal didn't predict the measured activation energies of eight whole etches of Si and SiO₂, and missed our mark. Three of those, all by halogens or their atoms, had a stage for which no path to a stable product was found, and the other five were off by 0.8 eV on average (about 80%). These checks, and any counts of repeated searches, are from calculations in our DFT code, another code. The quickest 26 of 28 steps that were searched afresh in both codes had the same sort of outcome, though in one a search found only a part of the path. Their r²SCAN+rVV10 barriers and other energies differed by a mean 0.018 eV (under 2%), and by at most 0.05 eV but for two reaction energies (0.13 and 0.28 eV), whose searches probably found different products. The other 2 weren't compared. RPBE has no dispersion term, so can put a state that dispersion binds, as it does a large adsorbed molecule, far too high. The methods' agreement is therefore also counted without it. A value “on a cluster” is a hybrid's on the slab, corrected to the named method on a cluster that is cut from it, and so isn't independent of that hybrid's."], "members": [{"member": "to *Si (a back bond)", "r²SCAN+rVV10": 2.1, "CCSD(T) on a cluster": 2.38, "HSE06-D3(BJ)": 2.14, "rev-vdW-DF2": 1.96, "RPBE": 2.49, "ωB97M-V on a cluster": 2.36}, {"member": "to *SiH (a chain bond)", "r²SCAN+rVV10": 1.59, "CCSD(T) on a cluster": 1.86, "HSE06-D3(BJ)": 1.68, "rev-vdW-DF2": 1.47, "RPBE": 1.74, "ωB97M-V on a cluster": 1.76}], "agreement": {"margin": 0.03, "all methods but CCSD(T) on a cluster and RPBE and ωB97M-V on a cluster": {"on_each_member's_sign": {"agree": 2, "disagree": 0}, "on_each_pair's_order": {"agree": 1, "disagree": 0}}, "all methods": {"on_each_member's_sign": {"agree": 2, "disagree": 0}, "on_each_pair's_order": {"agree": 1, "disagree": 0}}, "HSE06-D3(BJ) against r²SCAN+rVV10": {"on_each_member's_sign": {"agree": 2, "disagree": 0}, "on_each_pair's_order": {"agree": 1, "disagree": 0}, "mean_difference": 0.065, "mean_absolute_difference_as_percent_of_the_mean_size": 3.5, "mean_absolute_difference_in_changes_between_members_as_percent_of_their_mean_size": 9.8}, "rev-vdW-DF2 against r²SCAN+rVV10": {"on_each_member's_sign": {"agree": 2, "disagree": 0}, "on_each_pair's_order": {"agree": 1, "disagree": 0}, "mean_difference": -0.13, "mean_absolute_difference_as_percent_of_the_mean_size": 7.0, "mean_absolute_difference_in_changes_between_members_as_percent_of_their_mean_size": 3.9}, "CCSD(T) on a cluster against r²SCAN+rVV10": {"on_each_member's_sign": {"agree": 2, "disagree": 0}, "on_each_pair's_order": {"agree": 1, "disagree": 0}, "mean_difference": 0.275, "mean_absolute_difference_as_percent_of_the_mean_size": 14.9, "mean_absolute_difference_in_changes_between_members_as_percent_of_their_mean_size": 2.0}, "RPBE against r²SCAN+rVV10": {"on_each_member's_sign": {"agree": 2, "disagree": 0}, "on_each_pair's_order": {"agree": 1, "disagree": 0}, "mean_difference": 0.27, "mean_absolute_difference_as_percent_of_the_mean_size": 14.6, "mean_absolute_difference_in_changes_between_members_as_percent_of_their_mean_size": 47.1}, "ωB97M-V on a cluster against r²SCAN+rVV10": {"on_each_member's_sign": {"agree": 2, "disagree": 0}, "on_each_pair's_order": {"agree": 1, "disagree": 0}, "mean_difference": 0.215, "mean_absolute_difference_as_percent_of_the_mean_size": 11.7, "mean_absolute_difference_in_changes_between_members_as_percent_of_their_mean_size": 17.6}}}, {"quantity": "the saddle's energy from the gas, in eV", "methods_and_checks": ["Plane-wave PAW DFT on slabs in VASP 6.6.1, with no zero-point terms. A learned potential proposed the structures, r²SCAN+rVV10 converged them, and any other method is a single point on those. Where 17 saddles from the same search were set against experiments, mostly for small molecules on silicon and metals, r²SCAN+rVV10's energy from the gas was off by 0.38 eV on average (70% of their mean size), and too low in 16. Against seven measured activation energies of eliminations from silanes, halodisilanes and germanes in the gas, r²SCAN+rVV10 with zero-point terms was off by 0.18 eV on average (8%), and missed our mark on the changes between like reactions (0.28 eV off, or about 100% of their mean size). On those molecules ωB97M-V (7%) and CCSD(T) (5%) met our marks. The highest step of one atom's removal didn't predict the measured activation energies of eight whole etches of Si and SiO₂, and missed our mark. Three of those, all by halogens or their atoms, had a stage for which no path to a stable product was found, and the other five were off by 0.8 eV on average (about 80%). These checks, and any counts of repeated searches, are from calculations in our DFT code, another code. The quickest 26 of 28 steps that were searched afresh in both codes had the same sort of outcome, though in one a search found only a part of the path. Their r²SCAN+rVV10 barriers and other energies differed by a mean 0.018 eV (under 2%), and by at most 0.05 eV but for two reaction energies (0.13 and 0.28 eV), whose searches probably found different products. The other 2 weren't compared. RPBE has no dispersion term, so can put a state that dispersion binds, as it does a large adsorbed molecule, far too high. The methods' agreement is therefore also counted without it. A value “on a cluster” is a hybrid's on the slab, corrected to the named method on a cluster that is cut from it, and so isn't independent of that hybrid's."], "members": [{"member": "to *Si (a back bond)", "r²SCAN+rVV10": 1.95, "CCSD(T) on a cluster": 2.22, "HSE06-D3(BJ)": 1.94, "rev-vdW-DF2": 1.79, "RPBE": 2.49, "ωB97M-V on a cluster": 2.22}, {"member": "to *SiH (a chain bond)", "r²SCAN+rVV10": 1.43, "CCSD(T) on a cluster": 1.7, "HSE06-D3(BJ)": 1.48, "rev-vdW-DF2": 1.31, "RPBE": 1.74, "ωB97M-V on a cluster": 1.61}], "agreement": {"margin": 0.03, "all methods but CCSD(T) on a cluster and RPBE and ωB97M-V on a cluster": {"on_each_member's_sign": {"agree": 2, "disagree": 0}, "on_each_pair's_order": {"agree": 1, "disagree": 0}}, "all methods": {"on_each_member's_sign": {"agree": 2, "disagree": 0}, "on_each_pair's_order": {"agree": 1, "disagree": 0}}, "HSE06-D3(BJ) against r²SCAN+rVV10": {"on_each_member's_sign": {"agree": 2, "disagree": 0}, "on_each_pair's_order": {"agree": 1, "disagree": 0}, "mean_difference": 0.02, "mean_absolute_difference_as_percent_of_the_mean_size": 1.8, "mean_absolute_difference_in_changes_between_members_as_percent_of_their_mean_size": 11.5}, "rev-vdW-DF2 against r²SCAN+rVV10": {"on_each_member's_sign": {"agree": 2, "disagree": 0}, "on_each_pair's_order": {"agree": 1, "disagree": 0}, "mean_difference": -0.14, "mean_absolute_difference_as_percent_of_the_mean_size": 8.3, "mean_absolute_difference_in_changes_between_members_as_percent_of_their_mean_size": 7.7}, "CCSD(T) on a cluster against r²SCAN+rVV10": {"on_each_member's_sign": {"agree": 2, "disagree": 0}, "on_each_pair's_order": {"agree": 1, "disagree": 0}, "mean_difference": 0.27, "mean_absolute_difference_as_percent_of_the_mean_size": 16.0, "mean_absolute_difference_in_changes_between_members_as_percent_of_their_mean_size": 0.0}, "RPBE against r²SCAN+rVV10": {"on_each_member's_sign": {"agree": 2, "disagree": 0}, "on_each_pair's_order": {"agree": 1, "disagree": 0}, "mean_difference": 0.425, "mean_absolute_difference_as_percent_of_the_mean_size": 25.1, "mean_absolute_difference_in_changes_between_members_as_percent_of_their_mean_size": 44.2}, "ωB97M-V on a cluster against r²SCAN+rVV10": {"on_each_member's_sign": {"agree": 2, "disagree": 0}, "on_each_pair's_order": {"agree": 1, "disagree": 0}, "mean_difference": 0.225, "mean_absolute_difference_as_percent_of_the_mean_size": 13.3, "mean_absolute_difference_in_changes_between_members_as_percent_of_their_mean_size": 17.3}}}, {"quantity": "the adsorption energy, in eV", "methods_and_checks": ["Plane-wave PAW DFT on slabs in VASP 6.6.1, with no zero-point terms. A learned potential proposed the structures, r²SCAN+rVV10 converged them, and any other method is a single point on those. Where 17 saddles from the same search were set against experiments, mostly for small molecules on silicon and metals, r²SCAN+rVV10's energy from the gas was off by 0.38 eV on average (70% of their mean size), and too low in 16. Against seven measured activation energies of eliminations from silanes, halodisilanes and germanes in the gas, r²SCAN+rVV10 with zero-point terms was off by 0.18 eV on average (8%), and missed our mark on the changes between like reactions (0.28 eV off, or about 100% of their mean size). On those molecules ωB97M-V (7%) and CCSD(T) (5%) met our marks. The highest step of one atom's removal didn't predict the measured activation energies of eight whole etches of Si and SiO₂, and missed our mark. Three of those, all by halogens or their atoms, had a stage for which no path to a stable product was found, and the other five were off by 0.8 eV on average (about 80%). These checks, and any counts of repeated searches, are from calculations in our DFT code, another code. The quickest 26 of 28 steps that were searched afresh in both codes had the same sort of outcome, though in one a search found only a part of the path. Their r²SCAN+rVV10 barriers and other energies differed by a mean 0.018 eV (under 2%), and by at most 0.05 eV but for two reaction energies (0.13 and 0.28 eV), whose searches probably found different products. The other 2 weren't compared. RPBE has no dispersion term, so can put a state that dispersion binds, as it does a large adsorbed molecule, far too high. The methods' agreement is therefore also counted without it. A value “on a cluster” is a hybrid's on the slab, corrected to the named method on a cluster that is cut from it, and so isn't independent of that hybrid's."], "members": [{"member": "to *Si (a back bond)", "r²SCAN+rVV10": -0.14, "CCSD(T) on a cluster": -0.15, "HSE06-D3(BJ)": -0.2, "rev-vdW-DF2": -0.16, "RPBE": 0.05, "ωB97M-V on a cluster": -0.15}, {"member": "to *SiH (a chain bond)", "r²SCAN+rVV10": -0.15, "CCSD(T) on a cluster": -0.15, "HSE06-D3(BJ)": -0.2, "rev-vdW-DF2": -0.17, "RPBE": 0.05, "ωB97M-V on a cluster": -0.15}], "agreement": {"margin": 0.03, "all methods but CCSD(T) on a cluster and RPBE and ωB97M-V on a cluster": {"on_each_member's_sign": {"agree": 2, "disagree": 0}, "on_each_pair's_order": {"agree": 0, "disagree": 0, "too_close_to_tell": 1}}, "all methods": {"on_each_member's_sign": {"agree": 0, "disagree": 2}, "on_each_pair's_order": {"agree": 0, "disagree": 0, "too_close_to_tell": 1}}, "HSE06-D3(BJ) against r²SCAN+rVV10": {"on_each_member's_sign": {"agree": 2, "disagree": 0}, "on_each_pair's_order": {"agree": 0, "disagree": 0, "too_close_to_tell": 1}, "mean_difference": -0.055, "mean_absolute_difference_as_percent_of_the_mean_size": 37.9, "mean_absolute_difference_in_changes_between_members_as_percent_of_their_mean_size": null}, "rev-vdW-DF2 against r²SCAN+rVV10": {"on_each_member's_sign": {"agree": 2, "disagree": 0}, "on_each_pair's_order": {"agree": 0, "disagree": 0, "too_close_to_tell": 1}, "mean_difference": -0.02, "mean_absolute_difference_as_percent_of_the_mean_size": 13.8, "mean_absolute_difference_in_changes_between_members_as_percent_of_their_mean_size": null}, "CCSD(T) on a cluster against r²SCAN+rVV10": {"on_each_member's_sign": {"agree": 2, "disagree": 0}, "on_each_pair's_order": {"agree": 0, "disagree": 0, "too_close_to_tell": 1}, "mean_difference": -0.005, "mean_absolute_difference_as_percent_of_the_mean_size": 3.4, "mean_absolute_difference_in_changes_between_members_as_percent_of_their_mean_size": null}, "RPBE against r²SCAN+rVV10": {"on_each_member's_sign": {"agree": 0, "disagree": 2}, "on_each_pair's_order": {"agree": 0, "disagree": 0, "too_close_to_tell": 1}, "mean_difference": 0.195, "mean_absolute_difference_as_percent_of_the_mean_size": 134.5, "mean_absolute_difference_in_changes_between_members_as_percent_of_their_mean_size": null}, "ωB97M-V on a cluster against r²SCAN+rVV10": {"on_each_member's_sign": {"agree": 2, "disagree": 0}, "on_each_pair's_order": {"agree": 0, "disagree": 0, "too_close_to_tell": 1}, "mean_difference": -0.005, "mean_absolute_difference_as_percent_of_the_mean_size": 3.4, "mean_absolute_difference_in_changes_between_members_as_percent_of_their_mean_size": null}}}, {"quantity": "the reaction energy, in eV", "methods_and_checks": ["Plane-wave PAW DFT on slabs in VASP 6.6.1, with no zero-point terms. A learned potential proposed the structures, r²SCAN+rVV10 converged them, and any other method is a single point on those. Where 17 saddles from the same search were set against experiments, mostly for small molecules on silicon and metals, r²SCAN+rVV10's energy from the gas was off by 0.38 eV on average (70% of their mean size), and too low in 16. Against seven measured activation energies of eliminations from silanes, halodisilanes and germanes in the gas, r²SCAN+rVV10 with zero-point terms was off by 0.18 eV on average (8%), and missed our mark on the changes between like reactions (0.28 eV off, or about 100% of their mean size). On those molecules ωB97M-V (7%) and CCSD(T) (5%) met our marks. The highest step of one atom's removal didn't predict the measured activation energies of eight whole etches of Si and SiO₂, and missed our mark. Three of those, all by halogens or their atoms, had a stage for which no path to a stable product was found, and the other five were off by 0.8 eV on average (about 80%). These checks, and any counts of repeated searches, are from calculations in our DFT code, another code. The quickest 26 of 28 steps that were searched afresh in both codes had the same sort of outcome, though in one a search found only a part of the path. Their r²SCAN+rVV10 barriers and other energies differed by a mean 0.018 eV (under 2%), and by at most 0.05 eV but for two reaction energies (0.13 and 0.28 eV), whose searches probably found different products. The other 2 weren't compared. RPBE has no dispersion term, so can put a state that dispersion binds, as it does a large adsorbed molecule, far too high. The methods' agreement is therefore also counted without it. A value “on a cluster” is a hybrid's on the slab, corrected to the named method on a cluster that is cut from it, and so isn't independent of that hybrid's."], "members": [{"member": "to *Si (a back bond)", "r²SCAN+rVV10": -0.44, "CCSD(T) on a cluster": -0.42, "HSE06-D3(BJ)": -0.42, "rev-vdW-DF2": -0.44, "RPBE": 0.02, "ωB97M-V on a cluster": -0.51}, {"member": "to *SiH (a chain bond)", "r²SCAN+rVV10": 0.1, "CCSD(T) on a cluster": 0.06, "HSE06-D3(BJ)": 0.01, "rev-vdW-DF2": 0.09, "RPBE": 0.7, "ωB97M-V on a cluster": -0.05}], "agreement": {"margin": 0.03, "all methods but CCSD(T) on a cluster and RPBE and ωB97M-V on a cluster": {"on_each_member's_sign": {"agree": 1, "disagree": 0, "too_close_to_tell": 1}, "on_each_pair's_order": {"agree": 1, "disagree": 0}}, "all methods": {"on_each_member's_sign": {"agree": 0, "disagree": 1, "too_close_to_tell": 1}, "on_each_pair's_order": {"agree": 1, "disagree": 0}}, "HSE06-D3(BJ) against r²SCAN+rVV10": {"on_each_member's_sign": {"agree": 1, "disagree": 0, "too_close_to_tell": 1}, "on_each_pair's_order": {"agree": 1, "disagree": 0}, "mean_difference": -0.035, "mean_absolute_difference_as_percent_of_the_mean_size": 20.4, "mean_absolute_difference_in_changes_between_members_as_percent_of_their_mean_size": 20.4}, "rev-vdW-DF2 against r²SCAN+rVV10": {"on_each_member's_sign": {"agree": 2, "disagree": 0}, "on_each_pair's_order": {"agree": 1, "disagree": 0}, "mean_difference": -0.005, "mean_absolute_difference_as_percent_of_the_mean_size": 1.9, "mean_absolute_difference_in_changes_between_members_as_percent_of_their_mean_size": 1.9}, "CCSD(T) on a cluster against r²SCAN+rVV10": {"on_each_member's_sign": {"agree": 2, "disagree": 0}, "on_each_pair's_order": {"agree": 1, "disagree": 0}, "mean_difference": -0.01, "mean_absolute_difference_as_percent_of_the_mean_size": 11.1, "mean_absolute_difference_in_changes_between_members_as_percent_of_their_mean_size": 11.1}, "RPBE against r²SCAN+rVV10": {"on_each_member's_sign": {"agree": 1, "disagree": 0, "too_close_to_tell": 1}, "on_each_pair's_order": {"agree": 1, "disagree": 0}, "mean_difference": 0.53, "mean_absolute_difference_as_percent_of_the_mean_size": 196.3, "mean_absolute_difference_in_changes_between_members_as_percent_of_their_mean_size": 25.9}, "ωB97M-V on a cluster against r²SCAN+rVV10": {"on_each_member's_sign": {"agree": 1, "disagree": 1}, "on_each_pair's_order": {"agree": 1, "disagree": 0}, "mean_difference": -0.11, "mean_absolute_difference_as_percent_of_the_mean_size": 40.7, "mean_absolute_difference_in_changes_between_members_as_percent_of_their_mean_size": 14.8}}}]}